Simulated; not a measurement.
{"film": "amorphous In–Y oxide (In:Y = 5:1)", "defect": "one added H", "series": "Added H atoms in amorphous In–Y oxide (In:Y = 5:1), from site to site", "method": "Plane-wave PAW DFT in our DFT code, at the one k-point (¼, ¼, ¼) and at the film's own fixed lattice. r²SCAN found the structures, with the middle of a smooth cutoff at 330 eV in the searches and then at 540 eV. HSE06, DD-PBE0 and HISS are single points at those structures, at 510 eV. DD-PBE0 has 1/ε∞ = 0.248 of exact exchange, by the film's calculated ε∞, and HISS is a double range-separated hybrid. An even number of electrons was relaxed without spin, and then tested for a lower magnetic state in r²SCAN, but in the hybrids only at saddles with a narrow gap. \"HSE06, relaxed\" is no single point, but has each structure converged again in HSE06. At each charge DFT relaxed starting structures about the site, and for a full shell that stayed there a learned potential proposed more. The lowest form at the site was taken, which needn't be the lowest in the cell. Where hops were searched, it then settled, step by step, into any lower minimum that it reaches with its electrons kept, either over less than 0.2 eV or, if that minimum is no hop away, by a way no higher than its lowest hop. Values are for the settled form unless they say otherwise. H was searched throughout one sphere, of radius 3.5 Å about an O, so its forms lie at different places. At +1 it's a hydroxyl. At −1 it was searched as H⁻ on metal, and separately as a hydroxyl beside two electrons that metals trap within 4.2 Å of the H, and a level takes the lower of those in each method unless it says otherwise. That second search mostly began by drawing two metals together as the O between them made way, or by making room for a lone pair on any Sn, Sb or Ge. It had no learned potential, hops or settling, so how fast its form arises is unknown, and charge 0 wasn't started from it. A hop moves an O or H by over 1.5 Å to another site, or changes what an H is bonded to. It keeps any trapped electrons at every minimum and saddle on its way, and in r²SCAN has a barrier back of at least 0.15 eV. Its barrier is r²SCAN's highest saddle over the start, with no zero-point energy or correction for images. Where it has several, those within 0.1 eV of that one were tested too, and some lower ones, as where its prefactor is large. Its rate adds the waiting time over any of them that lengthens the wait by a quarter or more in some method. An untested one may still be the slowest. A rate is along that one way, and counts no time in any minimum but the start. A hop's end may fall further. A single hop may be undone, so these aren't the activation energies of diffusion. Climbing-image nudged elastic bands (NEBs) ran towards the likeliest neighbouring minima. A saddle was sought at each hump, and any that converged was relaxed down both sides, until saddles, or NEBs with no hump, joined the two ends, or a few rounds had run. The lowest hops found are given, with each sort of end in turn. Rates are from harmonic transition-state theory with quantum modes and no thermal expansion, times Skodje and Truhlar's tunnelling factor for a parabolic barrier. A prefactor is one saddle's rate divided by exp(−barrier/kT), so it includes the zero-point energy, which the barrier leaves out. Every method's rate has r²SCAN's prefactor, in which any other mode within 15 cm⁻¹ of zero counts as 15. The modes are the whole cell's, at the lower cutoff. Structures and charges are r²SCAN's. A metal counts as bonded to O and to H within 2.65 and 2.45 Å for In and 2.95 and 2.7 Å for Y. A bond to O is broken or made if it passes that by 0.15 Å on both sides. Coordinates are in Å from the O, the vacant site, the H or the middle of two H.", "film's_making": "The film is modelled by 6 cubic and periodic cells of 150 atoms, with no surface and no hydrogen of their own. They're fully oxidised (In at +3, Y at +3), so no cation dopes them, and they have no carriers. A learned potential cooled each from a melt, at 30 K/ps from 1,900 to 700 K, at no pressure. Its cations began mixed at random, and cells so small can't show whether they would separate. 2 more of this film's cells were dropped for beginning to crystallise. r²SCAN relaxed the cells to zero pressure, though a cube keeps a shear stress, mostly of 1 to 2 GPa, and aged them: it put a vacancy (neutral, and +2) or a proton at each O, or a hydride beside each metal atom, relaxed, undid that and relaxed again, and kept forms that were over 0.04 eV lower with no O–O or metal–metal bond. A wider search can still find lower ones. A sputtered or ALD film isn't made so, and its structure may differ.", "known_errors": "A random sample of defects was repeated, across some tens of amorphous oxides of In or Sn with various other cations. At the same structures, 55 r²SCAN barriers differed in VASP by 0.04 eV (root mean square; 5% of their mean). Against the RPA at the same structures, 227 barriers differed by 14% of their mean in r²SCAN, 8% in HSE06, 7% in DD-PBE0 and 18% in HISS (root mean squares). On average r²SCAN's were 7% lower, and HISS's 7% higher. The following tests are of the same methods in amorphous In–Ga–Zn oxides, and not in this film. At 34 sites r²SCAN's search was repeated with twice the effort and another seed. Of their 50 lowest barriers, 37 stayed within 0.05 eV. The rest moved by a median of 24%, and three several-fold, mostly as the defect began in another form. At the full cutoff and with opposite finite differences, 12 hops' r²SCAN prefactors moved by 0.08 of a decade (root mean square; 20%), but the harmonic approximation itself wasn't tested. Converged again in cells eight times as large, in r²SCAN at the lower cutoff, 61 barriers moved by 0.10 eV (root mean square; 12% of their mean), and most where the defect rearranges the film widely. Nine more had saddles whose filled level lay over r²SCAN's conduction edge or within 0.3 eV of it, and at least four of those ionised. Even with their electrons kept at the defect, the nine fell by 25% on average (17% in HSE06 at those structures), and two by over 75%. ", "lab_check": "Nothing that this method gives for defects in this film has been checked against measurements. Against six measured amorphous oxides with Sn or Mg, HSE06's gaps were on average 31% too narrow, and HISS's and DD-PBE0's 12 and 15% off (root mean squares). What follows is of the same method in oxides of In, Ga and Zn alone. We found no measurement of single hops in a film, or of H⁻'s, so only H⁺'s long-range diffusion was tested. For H⁺ in crystalline In₂O₃, HSE06's diffusivity at 450 °C was 6 times the measured one, within our bar of 30 times, but its activation energy was 44% (0.21 eV) too high, which misses our bar of 25%. In amorphous InGaZnO₄, HSE06's diffusivity (a geometric mean of eight cells) was off from four measured ones by a factor of 12 (from the logarithms' root mean square), within the bar of 30, being about 12 times too low at 100 °C and 19 times too high at 400. Its activation energy was 54% (0.44 eV) over the slope through those four, which misses the bar of 25%, and the other methods' were 46 to 68% over. The search was widened after the first comparison, in which HSE06 had a factor of 14 and 61%. The four are from one study, by way of a later paper's figure, of films rich in H whose ratio we took to be 1:1:1, and don't lie on one line: deuterium's slope up to 200 °C is 0.89 eV, and H's from 300 °C is 1.29. In crystalline ZnO, where we set no bar as measured slopes disagree, HSE06's diffusivity at 300 °C was about 85 times two measured ones, which traps may lower. Models of films' anneals and transistors' drift that were built on like calculations have missed their tests against measurements.", "cell": {"atoms": "In50 Y10 O90", "side_Å": 12.65, "film's_density_g/cm³": 6.63}, "site": "cell 4, site 81, an O that was chosen at random, apart from its cell's others", "charges": [{"charge": "+1", "start": {"hydrogen_is": "a hydroxyl", "hydrogen": [{"nearest_O_Å": 0.981, "next_O_Å": 2.09, "between_those_O_Å": 3.06, "nearest_O's_metals": "In at 2.12 Å (6 O), In at 2.28 Å (5 O), In at 2.28 Å (6 O)", "Bader_charge_e": 0.59}]}, "search": "17 relaxations at neighbouring places, 31 NEBs and 36 saddles", "hops": [{"hop": "the proton moves to another O", "saddles_on_the_way": 1, "H_moves_Å": [1.05], "film's_change": {"furthest_move": "O by 0.67 Å", "move_over_0.5_Å": "2 O", "bonds_broken": "1 In–O"}, "saddle": {"its_unstable_mode_moves_most": "H", "hydrogen": [{"nearest_O_Å": 1.119, "next_O_Å": 1.36, "between_those_O_Å": 2.43, "nearest_O's_metals": "In at 2.13 Å (7 O), In at 2.20 Å (5 O), In at 2.21 Å (6 O)", "Bader_charge_e": 0.6}], "atoms_within_3.5_Å_of_the_moving_H_xyz": "H 0.00 0.00 0.00; O -1.04 -0.29 -0.29; O 0.98 0.73 0.61; In -1.36 1.08 1.32; O -0.42 -0.48 2.49; O 0.86 0.57 -2.46; In 1.64 2.03 -0.86; In -1.22 -0.46 -2.48; In 2.18 -0.94 -1.69; In -1.92 -2.21 0.31; Y 1.98 -0.67 2.13; O 2.45 -1.84 0.11; O -1.35 -2.44 -1.76", "imaginary_wavenumber_cm⁻¹": 481}, "end": {"hydrogen_is": "a hydroxyl", "hydrogen": [{"nearest_O_Å": 0.987, "next_O_Å": 1.76, "between_those_O_Å": 2.69, "nearest_O's_metals": "In at 2.10 Å (6 O), Y at 2.35 Å (7 O)", "Bader_charge_e": 0.59}]}, "end_over_the_start_eV": {"r²SCAN": 0.02, "HSE06": 0.0, "DD-PBE0": 0.0, "HISS": 0.0, "HSE06, relaxed": -0.01}, "barrier_eV": {"r²SCAN": 0.38, "HSE06": 0.4, "DD-PBE0": 0.41, "HISS": 0.49, "HSE06, relaxed": 0.4}, "barrier's_range_across_methods": {"eV": 0.11, "percent_of_their_mean": 27}, "zero-point_change_eV": -0.12, "rates": {"100 °C": {"prefactor_THz": 480.0, "log10_of_the_rate_per_second": {"r²SCAN": 9.5, "HSE06": 9.2, "DD-PBE0": 9.2, "HISS": 8.0, "HSE06, relaxed": 9.3}, "range_in_decades": 1.5, "H's_rate_over_D's": 3.1}, "250 °C": {"prefactor_THz": 180.0, "log10_of_the_rate_per_second": {"r²SCAN": 10.6, "HSE06": 10.4, "DD-PBE0": 10.3, "HISS": 9.5, "HSE06, relaxed": 10.4}, "range_in_decades": 1.1, "H's_rate_over_D's": 2.3}, "400 °C": {"prefactor_THz": 100.0, "log10_of_the_rate_per_second": {"r²SCAN": 11.2, "HSE06": 11.0, "DD-PBE0": 11.0, "HISS": 10.3, "HSE06, relaxed": 11.0}, "range_in_decades": 0.8, "H's_rate_over_D's": 1.9}}}, {"hop": "the proton moves to another O", "saddles_on_the_way": 1, "H_moves_Å": [1.17], "film's_change": {"furthest_move": "In by 0.92 Å", "move_over_0.5_Å": "1 In and 2 O", "bonds_broken": "1 In–O", "bonds_made": "1 In–O"}, "saddle": {"its_unstable_mode_moves_most": "H", "hydrogen": [{"nearest_O_Å": 1.164, "next_O_Å": 1.27, "between_those_O_Å": 2.39, "nearest_O's_metals": "In at 2.07 Å (5 O), In at 2.15 Å (5 O), In at 2.32 Å (6 O)", "Bader_charge_e": 0.6}], "atoms_within_3.5_Å_of_the_moving_H_xyz": "H 0.00 0.00 0.00; O -1.02 -0.19 0.53; O 0.78 0.28 -0.97; In -1.14 -0.57 -1.75; In -0.72 1.17 2.06; O 1.46 1.28 1.78; In 2.44 -0.98 -0.93; In 1.89 2.06 -0.15; O -1.11 -2.47 -0.91; In -1.67 -2.14 1.14; O -1.66 1.29 -2.46; O -0.04 -0.48 3.26; O 2.67 -1.75 0.94; O 0.24 3.29 -0.51", "imaginary_wavenumber_cm⁻¹": 667}, "end": {"hydrogen_is": "a hydroxyl", "hydrogen": [{"nearest_O_Å": 0.993, "next_O_Å": 1.71, "between_those_O_Å": 2.58, "nearest_O's_metals": "In at 2.13 Å (5 O), In at 2.30 Å (6 O), In at 2.31 Å (6 O)", "Bader_charge_e": 0.59}]}, "end_over_the_start_eV": {"r²SCAN": 0.34, "HSE06": 0.27, "DD-PBE0": 0.27, "HISS": 0.24, "HSE06, relaxed": 0.26}, "barrier_eV": {"r²SCAN": 0.54, "HSE06": 0.49, "DD-PBE0": 0.5, "HISS": 0.52, "HSE06, relaxed": 0.49}, "barrier's_range_across_methods": {"eV": 0.05, "percent_of_their_mean": 11}, "zero-point_change_eV": -0.1, "rates": {"100 °C": {"prefactor_THz": 270.0, "log10_of_the_rate_per_second": {"r²SCAN": 7.1, "HSE06": 7.8, "DD-PBE0": 7.6, "HISS": 7.4, "HSE06, relaxed": 7.9}, "range_in_decades": 0.7, "H's_rate_over_D's": 3.9}, "250 °C": {"prefactor_THz": 100.0, "log10_of_the_rate_per_second": {"r²SCAN": 8.8, "HSE06": 9.2, "DD-PBE0": 9.1, "HISS": 9.0, "HSE06, relaxed": 9.3}, "range_in_decades": 0.5, "H's_rate_over_D's": 2.7}, "400 °C": {"prefactor_THz": 59.0, "log10_of_the_rate_per_second": {"r²SCAN": 9.7, "HSE06": 10.1, "DD-PBE0": 10.0, "HISS": 9.9, "HSE06, relaxed": 10.1}, "range_in_decades": 0.4, "H's_rate_over_D's": 2.2}}}, {"hop": "the proton moves to another O", "saddles_on_the_way": 1, "at_the_highest": "a rearrangement on the way", "H_moves_Å": [1.99], "film's_change": {"furthest_move": "O by 1.41 Å", "move_over_0.5_Å": "4 O and 1 In", "bonds_broken": "2 In–O and 2 Y–O", "bonds_made": "2 In–O"}, "saddle": {"its_unstable_mode_moves_most": "O", "hydrogen": [{"nearest_O_Å": 0.988, "next_O_Å": 1.73, "between_those_O_Å": 2.44, "nearest_O's_metals": "In at 2.10 Å (5 O), In at 2.20 Å (5 O), In at 2.40 Å (6 O)", "Bader_charge_e": 0.59}], "moving_O's_metals": "In at 2.08 Å (6 O), In at 2.22 Å (6 O), In at 2.45 Å (6 O)", "atoms_within_3.5_Å_of_the_moving_O_xyz": "O 0.00 0.00 0.00; H -0.28 1.21 1.19; In -0.96 1.55 -0.99; In 0.28 -1.39 -1.71; O -1.15 1.65 1.40; In 2.24 0.99 -0.18; O 1.83 0.08 -2.03; In -1.83 -0.35 2.01; O 1.28 -2.44 0.02; O -0.86 0.32 -2.77; O 1.07 2.66 -0.82; O -0.39 -1.71 2.45; In 1.67 -1.57 1.99; O -1.41 -2.48 -1.16; O 2.63 0.23 1.68; O -3.16 1.01 -0.97", "imaginary_wavenumber_cm⁻¹": 69}, "end": {"hydrogen_is": "a hydroxyl", "hydrogen": [{"nearest_O_Å": 0.979, "next_O_Å": 1.73, "between_those_O_Å": 2.71, "nearest_O's_metals": "In at 2.12 Å (6 O), In at 2.24 Å (6 O), In at 2.33 Å (6 O)", "Bader_charge_e": 0.59}]}, "end_over_the_start_eV": {"r²SCAN": 0.03, "HSE06": 0.03, "DD-PBE0": 0.04, "HISS": 0.0, "HSE06, relaxed": 0.03}, "barrier_eV": {"r²SCAN": 0.64, "HSE06": 0.66, "DD-PBE0": 0.66, "HISS": 0.72, "HSE06, relaxed": 0.64}, "barrier's_range_across_methods": {"eV": 0.09, "percent_of_their_mean": 13}, "zero-point_change_eV": -0.02, "rates": {"100 °C": {"prefactor_THz": 13.0, "log10_of_the_rate_per_second": {"r²SCAN": 4.5, "HSE06": 4.3, "DD-PBE0": 4.2, "HISS": 3.3, "HSE06, relaxed": 4.4}, "range_in_decades": 1.2, "H's_rate_over_D's": 1.1}, "250 °C": {"prefactor_THz": 12.0, "log10_of_the_rate_per_second": {"r²SCAN": 7.0, "HSE06": 6.8, "DD-PBE0": 6.7, "HISS": 6.1, "HSE06, relaxed": 6.9}, "range_in_decades": 0.9, "H's_rate_over_D's": 1.1}, "400 °C": {"prefactor_THz": 11.0, "log10_of_the_rate_per_second": {"r²SCAN": 8.3, "HSE06": 8.1, "DD-PBE0": 8.1, "HISS": 7.6, "HSE06, relaxed": 8.2}, "range_in_decades": 0.7, "H's_rate_over_D's": 1.0}}}]}, {"charge": "−1", "start": {"hydrogen_is": "H on metal", "hydrogen": [{"nearest_O_Å": 2.506, "its_metals": "In at 1.90 Å (5 O), In at 2.20 Å (5 O)", "Bader_charge_e": -0.5}]}, "search": "22 relaxations at neighbouring places, 9 NEBs and 14 saddles", "ionising": "It can give electrons to the conduction band, as it becomes a hydroxyl. In r²SCAN the lowest such way found has its top 1.01 eV over the start. That is only an upper bound, and has no rate, since the band lies well over its true edge at this k-point. That way is lower than any hop that was found at this charge, so in r²SCAN it would probably ionise first.", "hops": [{"hop": "H moves among the metals", "saddles_on_the_way": 1, "H_moves_Å": [2.86], "film's_change": {"furthest_move": "O by 2.03 Å", "move_over_0.5_Å": "1 O", "bonds_broken": "1 In–O", "bonds_made": "1 Y–O"}, "saddle": {"its_unstable_mode_moves_most": "H", "hydrogen": [{"nearest_O_Å": 2.107, "its_metals": "In at 1.84 Å (5 O), In at 1.94 Å (5 O)", "Bader_charge_e": -0.41}], "atoms_within_3.5_Å_of_the_moving_H_xyz": "H 0.00 0.00 0.00; In 0.31 1.80 -0.21; In -0.34 -0.59 1.81; O -1.00 -1.83 -0.30; O 0.70 1.28 1.82; O -0.41 0.97 -2.16; In -1.91 -0.61 -1.92; In 0.77 -2.46 -1.23; O 2.51 -1.59 -0.26; O 2.22 1.50 -1.34; O -3.18 0.37 -0.34; O -2.40 -0.82 2.24; In 1.47 0.54 -3.01; O 0.88 -2.18 2.49; In 3.46 0.52 -0.01", "imaginary_wavenumber_cm⁻¹": 280}, "end": {"hydrogen_is": "H on metal", "hydrogen": [{"nearest_O_Å": 2.441, "its_metals": "In at 1.88 Å (5 O), In at 2.06 Å (5 O)", "Bader_charge_e": -0.5}]}, "end_over_the_start_eV": {"r²SCAN": 0.02, "HSE06": -0.05, "DD-PBE0": -0.04, "HISS": -0.09, "HSE06, relaxed": -0.05}, "barrier_eV": {"r²SCAN": 1.26, "HSE06": 1.18, "DD-PBE0": 1.19, "HISS": 1.23, "HSE06, relaxed": 1.17}, "barrier's_range_across_methods": {"eV": 0.09, "percent_of_their_mean": 7}, "zero-point_change_eV": 0.01, "rates": {"100 °C": {"prefactor_THz": 7.0, "log10_of_the_rate_per_second": {"r²SCAN": -4.2, "HSE06": -3.1, "DD-PBE0": -3.2, "HISS": -3.8, "HSE06, relaxed": -3.0}, "range_in_decades": 1.2, "H's_rate_over_D's": 1.1}, "250 °C": {"prefactor_THz": 9.0, "log10_of_the_rate_per_second": {"r²SCAN": 0.8, "HSE06": 1.6, "DD-PBE0": 1.5, "HISS": 1.1, "HSE06, relaxed": 1.7}, "range_in_decades": 0.8, "H's_rate_over_D's": 1.1}, "400 °C": {"prefactor_THz": 10.0, "log10_of_the_rate_per_second": {"r²SCAN": 3.6, "HSE06": 4.2, "DD-PBE0": 4.1, "HISS": 3.8, "HSE06, relaxed": 4.2}, "range_in_decades": 0.6, "H's_rate_over_D's": 1.2}}}, {"hop": "H moves among the metals", "saddles_on_the_way": 1, "H_moves_Å": [4.34], "film's_change": {"furthest_move": "O by 1.24 Å", "move_over_0.5_Å": "2 O", "bonds_broken": "4 In–O", "bonds_made": "2 In–O and 1 Y–O"}, "saddle": {"its_unstable_mode_moves_most": "H", "hydrogen": [{"nearest_O_Å": 2.21, "its_metals": "In at 2.03 Å (6 O), In at 2.31 Å (5 O), In at 2.33 Å (5 O), In at 2.37 Å (6 O)", "Bader_charge_e": -0.48}], "atoms_within_3.5_Å_of_the_moving_H_xyz": "H 0.00 0.00 0.00; In -1.73 0.57 0.91; O 0.49 1.84 1.13; O -1.83 -0.77 -1.06; In 1.58 0.11 1.69; In -0.11 -0.28 -2.31; O 1.39 -1.78 0.72; In -0.60 -2.29 0.11; O -1.87 -1.41 1.69; O 0.26 1.97 -2.13; O 0.41 -2.33 -1.81; In 2.60 -1.36 -1.00; O 2.05 0.06 -2.46; In 1.31 2.94 -0.50; O -2.40 2.43 0.24", "imaginary_wavenumber_cm⁻¹": 154}, "end": {"hydrogen_is": "H on metal", "hydrogen": [{"nearest_O_Å": 2.29, "its_metals": "In at 1.87 Å (5 O), In at 1.89 Å (5 O), In at 2.42 Å (5 O)", "Bader_charge_e": -0.46}]}, "end_over_the_start_eV": {"r²SCAN": 0.56, "HSE06": 0.39, "DD-PBE0": 0.4, "HISS": 0.3, "HSE06, relaxed": 0.39}, "barrier_eV": {"r²SCAN": 1.43, "HSE06": 1.31, "DD-PBE0": 1.32, "HISS": 1.38, "HSE06, relaxed": 1.29}, "barrier's_range_across_methods": {"eV": 0.14, "percent_of_their_mean": 10}, "zero-point_change_eV": -0.01, "rates": {"100 °C": {"prefactor_THz": 19.0, "log10_of_the_rate_per_second": {"r²SCAN": -6.0, "HSE06": -4.4, "DD-PBE0": -4.6, "HISS": -5.3, "HSE06, relaxed": -4.2}, "range_in_decades": 1.9, "H's_rate_over_D's": 1.2}, "250 °C": {"prefactor_THz": 19.0, "log10_of_the_rate_per_second": {"r²SCAN": -0.5, "HSE06": 0.7, "DD-PBE0": 0.6, "HISS": 0.0, "HSE06, relaxed": 0.9}, "range_in_decades": 1.3, "H's_rate_over_D's": 1.2}, "400 °C": {"prefactor_THz": 19.0, "log10_of_the_rate_per_second": {"r²SCAN": 2.6, "HSE06": 3.5, "DD-PBE0": 3.4, "HISS": 3.0, "HSE06, relaxed": 3.6}, "range_in_decades": 1.0, "H's_rate_over_D's": 1.1}}}]}], "note_on_the_runs": "A run of rough relaxations has up to four, with the time of all and the steps of the longest.", "run_times": ["rough r²SCAN relaxations of a search, in our DFT code, 11 runs (151 atoms): 103 to 2,281 s each on 4 vCPUs (AMD EPYC, Intel Xeon).", "rough r²SCAN bands, with their saddles and descents, in our DFT code, 40 runs (151 atoms): 217 to 7,233 s each on 4 vCPUs (AMD EPYC, AMD EPYC 9755, Intel Xeon).", "r²SCAN saddle search and single point, in our DFT code, 6 runs (151 atoms): 217 to 489 s each on 8 vCPUs (AMD EPYC, Intel Xeon).", "single points in HSE06, DD-PBE0, HISS, with the search for lower states, in our DFT code, 10 runs (151 atoms): 593 to 1,342 s each on 16 vCPUs (AMD EPYC, Intel Xeon).", "HSE06 saddle search and single point, in our DFT code, 5 runs (151 atoms): 617 to 983 s each on 16 vCPUs (AMD EPYC).", "r²SCAN relaxation and single point, in our DFT code, 5 runs (151 atoms): 181 to 457 s each on 8 vCPUs (AMD EPYC, Intel Xeon).", "HSE06 relaxation and single point, in our DFT code, 5 runs (151 atoms): 349 to 751 s each on 16 vCPUs (AMD EPYC, Intel Xeon).", "the whole cell's rough r²SCAN force constants, by finite differences, in our DFT code, 7 runs (151 atoms): 2,454 to 2,787 s each on 16 vCPUs (AMD EPYC)."]}